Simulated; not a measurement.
{"formula": "Li2Mg(SeO3)2", "space_group": "P-3", "property": "refractive index and optical absorption", "method": {"name": "r²SCAN+rVV10 by independent particles, moved to HSE06's gap, without excitons, local fields, phonons or spin–orbit coupling", "program": "dft", "known_error": "In our tests on 54 crystals with direct gaps over 1.2 eV, it missed the refractive index measured below the gap by 3% on average, while Abbe numbers were about a quarter too high, and absorption near the edge was often only half the measured."}, "notes": ["Local fields would lower the index and the absorption most for light polarised perpendicular to its layers. In our tests on four layered semiconductors, that index less the one within the layers was 0.2 to 0.6 too high, so a large birefringence may be half the real one, and a small one many times too small or of the wrong sign.", "Coordinates of k are in the reciprocal axes of the conventional cell.", "The remaining notes are on the crystal's structure and ground state.", "The gap in r²SCAN+rVV10 is typically 20 to 30% too narrow, by our tests."], "values": {"refractive_index_at_long_wavelengths": 1.74, "electronic_permittivity": 3.02, "refractive_index_at_589_nm": 1.76, "refractive_index_at_589_nm_by_polarisation": {"across c": 1.81, "along c": 1.67}, "birefringence_at_long_wavelengths": 0.128, "birefringence_at_589_nm": 0.137, "abbe_number": 43, "onset_of_direct_absorption_at_1_per_μm_eV": 5.77, "onset_above_band_gap_eV": 0.41, "onset_of_direct_absorption_at_10_per_μm_eV": 6.13, "direct_absorption_at_589_nm_per_μm": 0, "efficiency_of_an_ideal_solar_cell_0.5_μm_thick_by_direct_absorption_percent": 0.0}, "structure": {"cell": {"a": 5.081, "c": 6.224}, "sites": [["Li", "2d", "1/3", "2/3", 0.1297], ["Mg", "1a", 0, 0, 0], ["Se", "2d", "1/3", "2/3", 0.6847], ["O", "6g", 0.047, 0.3589, 0.8089]], "relaxed_in": "r²SCAN+rVV10", "starting_structure": "a calculated one from the Alexandria database"}, "ground_state": {"method": "r²SCAN+rVV10", "program": "dft", "energy_above_hull_meV_per_atom": 30, "magnetic_order": "none"}, "notes_on_the_results": {"notes": ["Every transition is moved up by 1.05 eV, which makes the least direct gap 5.77 eV, as in HSE06. The band gap in HSE06 is 5.36 eV, and without phonons nothing is absorbed between the two.", "The transition across r²SCAN+rVV10's least direct gap, at a point near k = (0.27, 0.27, 0.27), is weak: its Kane energy 2|p|²/m is 0.27 eV, as a mean over polarisations (0.39 across c and 0.03 along c). The first transition at that point whose mean Kane energy is 1 eV or more lies 2.37 eV higher.", "The polarisations' onsets lie close together: their spread, from where one reaches 1 per μm to where all do, is 0.04 eV.", "Up to 13 eV, the mean ε₂, smoothed by 0.1 eV, has 5 peaks, of which the lowest in energy and the most prominent are 2.5 at 7.5 eV, 3.6 at 8.8 eV, 3.6 at 9.6 eV and 3.1 at 11.5 eV.", "The onsets share the error of HSE06's gap. In our tests on crystals other than halides to which it gave 4 to 6 eV, HSE06 missed 14 measured band gaps by 0.4 eV on average, nearly always too narrow, and 28 edges of absorption by as much, either way."]}, "run_times": {"this_property": ["HSE06 single point with band energies (11 atoms, 36 k-points, bands at 4 k-points): 9 s on 16 vCPUs (Intel Xeon).", "r²SCAN+rVV10 single point with independent-particle optics (11 atoms, 150 k-points, 75-point k-mesh for the optics, 74 bands, k·p interpolation between the k-points): 29 s on 4 vCPUs (Intel Xeon).", "r²SCAN+rVV10 single point with independent-particle optics (11 atoms, 150 k-points, 1 k-point for the optics, 21 empty bands): 12 s on 4 vCPUs (Intel Xeon).", "Together these used 5.1 vCPU-minutes."]}}